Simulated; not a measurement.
{"material": "amorphous SiO₂/largely crystalline HfO₂ with an oxide layer of 75% Lu and 25% Ga", "family": "dipole layers between amorphous silica and largely crystalline hafnia", "design": {"dopant": "Ga", "codopant": "Lu", "share": 75}, "added_cations_1e14_per_cm2": {"Ga": 1.81, "Lu": 5.44}, "method": "Learned potentials made this structure. NEP89 quenched the two films, and PET-MAD relaxed them, and then, with every mass set to 25 u, melted the middle of the stack at 5000 K, held it at 3200 K for 4.5 ps, cooled it to 1400 K in 9 ps and then to 100 K, and relaxed it. r²SCAN at 500 eV (PAW, Γ point, dipole correction) then relaxed it for up to 12 steps, towards 0.12 eV/Å. Atoms tagged 0 stayed where the potentials put them, and those tagged 2 moved as one body. The undoped stacks' and crystalline oxides' values were calculated beforehand in the DFT code, with the same PAW files. A threshold shift is the vacuum step of a blank, which is the same stack with a layer of HfO₂, less this stack's.", "check_against_measurements": "This method missed its check: for six elements, differences between mean shifts were 0.32 V off, where 0.25 was allowed and predicting no change gives 0.44. That supports a large change's direction, and not its size. The other quantities are unchecked. No measured shift was compared for Ga. No measured shift was compared for Lu.", "limits": "There is no silicon channel, gate metal or fixed charge, and the layer was put at the interface by hand. The potentials have no explicit long-range electrostatics. PET-MAD's energies favour large dipoles more than r²SCAN's do, so it probably exaggerates differences between layers. The slab's free faces can set its gap. The melt's height is fixed by an assumed volume for each oxide, which the added thickness mostly repeats.", "note": "This is one small glass. Its step scatters from glass to glass by 0.6 to 1.2 V, depending on the layer, so only the mean of many is a prediction. A state's shares are as the DFT code divides it among the atoms, and another division would give other shares.", "zero_of_the_shifts": "The blank only adds HfO₂ to HfO₂, which should shift nothing, yet its vacuum step lies 0.26 ± 0.05 V from that of the stack with no layer, for an unknown cause. So the zero of these shifts is unsure by about that much, and those from the blank were mostly more negative than the measured ones. This layer's mean shift is negative from the blank and positive from the stack with no layer, so the calculation doesn't show which way it moves a threshold.", "threshold_shift_of_all_cells_V": {"mean": -0.138, "standard_error": 0.07, "cells": 128, "mean_from_the_stack_with_no_layer": 0.127}, "r2SCAN": {"vacuum_step_hafnia_less_silica_eV": -1.162, "slab_gap_eV": 4.574, "highest_filled_state_shares": {"Si": 0.0, "O": 0.95, "Hf": 0.04, "Ga": 0.0, "Lu": 0.0}, "lowest_empty_state_shares": {"Si": 0.02, "O": 0.45, "Hf": 0.5, "Ga": 0.01, "Lu": 0.02}, "threshold_shift_V": -0.691, "largest_force_left_eV_per_angstrom": 0.092, "dopants": {"Ga": {"effective_coordination_number": 4.18, "oxygen_bond_angstrom": 1.867, "share_of_its_oxygens_on_Si": 0.44, "share_of_its_oxygens_on_Hf": 0.56}, "Lu": {"effective_coordination_number": 5.19, "oxygen_bond_angstrom": 2.206, "share_of_its_oxygens_on_Si": 0.52, "share_of_its_oxygens_on_Hf": 0.43}}, "Si_O_Si_bridges": 40, "oxygens_on_one_Si": 16, "O_O_bonds": 0}, "structure_from_the_learned_potentials": {"cell_angstrom": [10.5, 10.5, 29.0], "elements": "Si Si Si O O O O O Si O O O O O O O O O Si O Si O O O Si O O O O O Si O Si O O Si Si O Si Si Si O O O Si O O O Si O O Si O Si Si O O O O O O O O Si O O O Si Si O Si Si Hf O O Hf Hf O Hf O O O O O O Hf O Hf O Hf Hf O O Hf Hf O O O O Hf O O Hf O O O O Hf Hf Hf O Hf O O O O O Hf O O O O O Hf O Hf Hf O Hf O O O Hf O Hf O O O O O Hf O O O Ga Lu O O O Lu O Lu O O O O O Lu Lu O Ga O Lu O", "tags": "10100011001001011011010010101011010110001111011001101101000110010101100012212221222112122222121212221112112111221111212111212122111122222121112111111111111111111111", "positions_angstrom": [[6.192, 8.028, 11.261], [5.356, 6.507, 5.877], [5.469, 1.728, 9.224], [4.18, 5.397, 5.716], [1.628, 4.806, 5.644], [1.114, 8.47, 7.811], [4.619, 2.577, 10.306], [2.617, 3.421, 11.689], [8.049, 5.33, 6.088], [6.78, 2.412, 8.541], [7.239, 3.672, 14.085], [6.089, 2.103, 6.024], [2.906, 4.525, 7.94], [0.05, 7.498, 15.722], [0.042, 10.028, 6.012], [4.682, 6.22, 18.113], [6.544, 6.718, 12.035], [6.75, 5.894, 5.283], [2.817, 5.558, 9.178], [4.646, 4.654, 12.934], [1.043, 8.726, 6.218], [5.596, 7.89, 9.76], [2.514, 9.02, 5.659], [9.442, 9.755, 8.345], [0.81, 1.158, 9.5], [4.476, 9.098, 7.563], [2.273, 5.867, 12.473], [7.927, 3.803, 6.597], [0.04, 6.986, 13.137], [8.487, 1.21, 6.794], [0.072, 4.159, 10.292], [9.869, 10.276, 15.793], [0.017, 8.71, 8.968], [9.699, 1.856, 13.779], [3.513, 2.834, 6.003], [9.524, 7.188, 14.469], [9.362, 1.179, 15.171], [0.571, 7.324, 5.558], [4.574, 1.642, 6.376], [4.758, 7.742, 8.397], [3.233, 2.063, 11.039], [8.078, 3.51, 18.056], [7.356, 9.217, 11.331], [5.974, 0.474, 10.113], [0.358, 5.767, 5.997], [0.093, 2.533, 10.174], [0.664, 10.011, 9.933], [5.62, 6.753, 7.459], [9.351, 6.058, 8.523], [1.355, 5.123, 9.851], [9.25, 4.799, 9.549], [4.083, 9.208, 5.982], [3.842, 5.377, 10.425], [3.465, 4.798, 11.908], [9.804, 0.37, 7.216], [9.753, 7.375, 9.426], [4.896, 7.964, 5.258], [0.142, 5.61, 7.618], [4.504, 1.344, 7.981], [6.166, 0.88, 12.833], [5.433, 9.84, 15.524], [0.369, 1.413, 7.921], [4.37, 0.25, 5.558], [4.638, 0.668, 16.174], [9.456, 5.36, 5.262], [2.349, 1.484, 9.809], [3.315, 7.041, 8.563], [0.707, 5.51, 12.845], [6.235, 10.389, 11.587], [8.207, 6.273, 7.409], [3.06, 4.377, 6.316], [7.349, 2.369, 7.005], [6.457, 7.446, 18.392], [9.906, 5.18, 23.686], [6.41, 7.987, 23.742], [8.217, 10.135, 19.575], [1.16, 9.138, 23.311], [9.908, 10.43, 23.687], [8.157, 3.887, 23.315], [4.604, 3.343, 18.127], [1.158, 7.668, 21.92], [1.157, 5.143, 21.728], [2.907, 5.18, 23.682], [0.808, 4.867, 14.316], [8.132, 8.877, 17.764], [2.908, 1.304, 22.212], [2.871, 3.742, 19.924], [8.16, 9.137, 23.315], [6.405, 2.737, 23.743], [6.407, 1.301, 22.217], [1.158, 3.888, 23.31], [8.156, 2.416, 21.929], [2.097, 8.913, 14.069], [2.909, 6.554, 22.212], [8.179, 4.917, 19.617], [4.667, 10.393, 21.729], [8.476, 8.431, 14.347], [2.909, 7.99, 23.738], [4.664, 5.144, 21.73], [4.659, 3.888, 23.312], [9.882, 3.736, 19.783], [2.952, 6.248, 20.105], [1.125, 10.124, 19.591], [8.159, 7.667, 21.926], [9.929, 1.04, 20.0], [9.884, 9.015, 19.714], [8.157, 5.14, 21.732], [2.916, 7.498, 18.454], [7.677, 9.342, 15.853], [2.821, 2.35, 18.487], [4.661, 7.668, 21.924], [9.906, 1.302, 22.215], [2.937, 9.011, 19.866], [8.078, 1.012, 18.113], [7.732, 0.811, 15.158], [6.393, 6.256, 20.084], [8.158, 10.391, 21.732], [6.438, 2.379, 18.441], [6.408, 5.178, 23.689], [9.671, 2.434, 16.204], [2.942, 7.853, 16.383], [8.566, 5.883, 14.541], [1.157, 10.393, 21.728], [9.86, 2.328, 18.298], [9.911, 7.989, 23.738], [4.696, 10.065, 19.604], [4.662, 9.138, 23.313], [1.156, 2.417, 21.921], [1.121, 4.892, 19.619], [4.64, 0.82, 17.825], [6.278, 1.056, 20.005], [9.933, 6.233, 20.056], [6.41, 6.551, 22.216], [4.659, 2.418, 21.923], [9.908, 6.552, 22.214], [6.409, 10.428, 23.691], [2.91, 10.43, 23.681], [1.172, 3.432, 18.067], [2.906, 2.74, 23.736], [6.49, 8.996, 19.791], [4.641, 4.866, 19.628], [1.214, 0.913, 17.998], [9.909, 2.739, 23.74], [8.123, 6.263, 18.135], [4.756, 8.011, 15.964], [9.388, 3.854, 14.54], [10.353, 4.543, 11.884], [1.305, 6.201, 18.121], [6.518, 7.602, 16.256], [6.253, 5.704, 13.806], [3.15, 0.453, 15.595], [2.29, 6.913, 14.591], [1.252, 8.792, 18.018], [4.487, 7.04, 14.416], [6.399, 3.752, 19.896], [4.718, 8.704, 18.026], [2.982, 1.033, 20.011], [3.746, 10.016, 13.505], [1.402, 9.627, 16.041], [5.388, 1.983, 15.644], [6.586, 2.018, 14.217], [3.355, 0.966, 12.179], [9.981, 7.441, 18.168], [5.097, 9.148, 11.981]]}, "structure_after_r2SCAN": {"cell_angstrom": [10.5, 10.5, 29.0], "elements": "Si Si Si O O O O O Si O O O O O O O O O Si O Si O O O Si O O O O O Si O Si O O Si Si O Si Si Si O O O Si O O O Si O O Si O Si Si O O O O O O O O Si O O O Si Si O Si Si Hf O O Hf Hf O Hf O O O O O O Hf O Hf O Hf Hf O O Hf Hf O O O O Hf O O Hf O O O O Hf Hf Hf O Hf O O O O O Hf O O O O O Hf O Hf Hf O Hf O O O Hf O Hf O O O O O Hf O O O Ga Lu O O O Lu O Lu O O O O O Lu Lu O Ga O Lu O", "tags": "10100011001001011011010010101011010110001111011001101101000110010101100012212221222112122222121212221112112111221111212111212122111122222121112111111111111111111111", "positions_angstrom": [[6.334, 7.991, 11.19], [5.356, 6.507, 5.877], [5.494, 1.688, 9.211], [4.18, 5.397, 5.716], [1.628, 4.806, 5.644], [1.114, 8.47, 7.811], [4.67, 2.515, 10.319], [2.713, 3.378, 11.702], [8.049, 5.33, 6.088], [6.78, 2.412, 8.541], [7.457, 3.596, 13.976], [6.089, 2.103, 6.024], [2.906, 4.525, 7.94], [0.248, 7.402, 15.645], [0.042, 10.028, 6.012], [4.958, 6.068, 17.992], [6.721, 6.681, 11.944], [6.75, 5.894, 5.283], [2.852, 5.55, 9.172], [4.837, 4.587, 12.828], [1.043, 8.726, 6.218], [5.621, 7.87, 9.741], [2.514, 9.02, 5.659], [9.442, 9.755, 8.345], [0.825, 1.151, 9.496], [4.476, 9.098, 7.563], [2.464, 5.835, 12.389], [7.927, 3.803, 6.597], [0.251, 6.963, 13.046], [8.487, 1.21, 6.794], [0.11, 4.156, 10.277], [10.102, 10.202, 15.679], [0.017, 8.71, 8.968], [9.924, 1.746, 13.62], [3.513, 2.834, 6.003], [9.731, 7.126, 14.371], [9.595, 1.091, 15.026], [0.571, 7.324, 5.558], [4.574, 1.642, 6.376], [4.758, 7.742, 8.397], [3.279, 2.006, 11.034], [8.341, 3.343, 17.934], [7.498, 9.179, 11.196], [6.02, 0.4, 10.028], [0.358, 5.767, 5.997], [0.117, 2.532, 10.165], [0.664, 10.009, 9.926], [5.62, 6.753, 7.459], [9.351, 6.058, 8.523], [1.392, 5.131, 9.859], [9.276, 4.806, 9.564], [4.083, 9.208, 5.982], [3.94, 5.298, 10.344], [3.624, 4.729, 11.842], [9.804, 0.37, 7.216], [9.758, 7.374, 9.42], [4.896, 7.964, 5.258], [0.142, 5.61, 7.618], [4.504, 1.344, 7.981], [6.365, 0.873, 12.698], [5.705, 9.739, 15.44], [0.369, 1.413, 7.921], [4.37, 0.25, 5.558], [4.899, 0.562, 16.066], [9.456, 5.36, 5.262], [2.367, 1.467, 9.806], [3.315, 7.041, 8.563], [0.898, 5.486, 12.766], [6.385, 10.348, 11.491], [8.207, 6.273, 7.409], [3.06, 4.377, 6.316], [7.349, 2.369, 7.005], [6.737, 7.283, 18.268], [10.185, 4.99, 23.559], [6.688, 7.797, 23.614], [8.487, 9.966, 19.449], [1.438, 8.948, 23.183], [10.187, 10.24, 23.56], [8.436, 3.698, 23.188], [4.876, 3.194, 18.012], [1.437, 7.478, 21.793], [1.435, 4.954, 21.601], [3.186, 4.99, 23.554], [1.038, 4.857, 14.245], [8.404, 8.717, 17.656], [3.187, 1.115, 22.084], [3.14, 3.57, 19.8], [8.439, 8.947, 23.188], [6.684, 2.548, 23.615], [6.686, 1.111, 22.09], [1.436, 3.698, 23.183], [8.434, 2.227, 21.801], [2.276, 8.814, 14.021], [3.188, 6.364, 22.085], [8.45, 4.744, 19.487], [4.945, 10.204, 21.602], [8.693, 8.372, 14.244], [3.188, 7.8, 23.61], [4.942, 4.955, 21.603], [4.937, 3.698, 23.185], [10.153, 3.558, 19.642], [3.228, 6.07, 19.978], [1.391, 9.963, 19.474], [8.437, 7.477, 21.799], [10.205, 0.878, 19.854], [10.149, 8.851, 19.608], [8.436, 4.951, 21.604], [3.185, 7.342, 18.351], [7.929, 9.265, 15.771], [3.097, 2.19, 18.367], [4.939, 7.479, 21.796], [10.184, 1.112, 22.087], [3.217, 8.843, 19.756], [8.337, 0.839, 17.962], [7.964, 0.727, 15.036], [6.665, 6.08, 19.954], [8.436, 10.202, 21.605], [6.707, 2.217, 18.328], [6.686, 4.988, 23.562], [9.922, 2.349, 16.049], [3.204, 7.756, 16.299], [8.791, 5.807, 14.398], [1.435, 10.204, 21.601], [10.126, 2.17, 18.148], [10.19, 7.8, 23.611], [4.975, 9.895, 19.49], [4.94, 8.948, 23.185], [1.434, 2.227, 21.794], [1.392, 4.72, 19.482], [4.922, 0.675, 17.713], [6.562, 0.879, 19.881], [10.208, 6.052, 19.925], [6.688, 6.362, 22.088], [4.937, 2.229, 21.795], [10.186, 6.363, 22.086], [6.687, 10.238, 23.564], [3.188, 10.241, 23.553], [1.445, 3.262, 17.939], [3.185, 2.55, 23.609], [6.767, 8.818, 19.681], [4.916, 4.701, 19.499], [1.492, 0.732, 17.844], [10.187, 2.55, 23.612], [8.385, 6.092, 18.004], [5.018, 7.908, 15.865], [9.615, 3.764, 14.341], [10.458, 4.504, 11.892], [1.59, 6.036, 17.988], [6.785, 7.483, 16.124], [6.454, 5.635, 13.716], [3.403, 0.341, 15.51], [2.482, 6.802, 14.546], [1.511, 8.627, 17.928], [4.7, 6.938, 14.324], [6.673, 3.579, 19.781], [5.001, 8.556, 17.911], [3.245, 0.864, 19.882], [3.888, 9.928, 13.44], [1.625, 9.551, 15.997], [5.622, 1.89, 15.541], [6.811, 1.939, 14.116], [3.426, 0.882, 12.138], [10.245, 7.276, 18.045], [5.279, 9.107, 11.959]]}, "run_times": ["melt and quench of 2 cells with the learned potential PET-MAD, 64 runs (164 atoms): 2,304 to 6,166 s each on 4 vCPUs (AMD EPYC, Intel Xeon).", "r²SCAN relaxation, 128 runs (164 atoms): 111 to 1,505 s each on 16 vCPUs (AMD EPYC, Intel Xeon).", "HSE06 single point, 4 runs (164 atoms): 470 to 1,416 s each on 16 vCPUs (AMD EPYC, Intel Xeon)."]}